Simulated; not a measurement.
{"formula": "ThSi", "space_group": "Pnma", "property": "surface energy and work function", "of": {"face": "(0 0 1)", "termination": "ThSi, with ThSi at 1.48 Å beneath it as cut"}, "method": {"name": "r²SCAN on a slab", "program": "dft", "known_error": "In our r²SCAN tests, work functions were 0.2 eV too low on average and up to 0.7 (37 faces of 16 crystals), and five elements' mean surface energies within 21% of measurement; compounds' are untested."}, "notes": ["The surface stress is rough: in our test on one face of a metal, it went from 0.8 to 1.9 N/m with the mesh and the thickness.", "The cut breaks 18.2 Th–Si (3.15 to 3.22 Å), 18.2 Th–Th (3.78 to 3.83 Å) and 6.1 Si–Si (2.62 Å) bonds per nm², for the two new faces together.", "The slab is bare and stoichiometric. A learned potential (PET-OMat) chose its cut and starting positions, from which r²SCAN relaxed it. A reconstruction may have been missed, and no other thickness was tried.", "The values leave out spin–orbit coupling."], "caution": "The crystal's structure or ground state is in some doubt; see the notes after the results.", "structure": {"cell": {"a": 7.99, "b": 4.127, "c": 5.917}, "sites": [["Th", "4c", 0.18, 0.25, 0.1236], ["Si", "4c", 0.0379, 0.25, 0.6262]], "relaxed_in": "r²SCAN", "starting_structure": "a measured one from the Crystallography Open Database", "slab": {"atoms": 24, "thickness_A": 17.8, "surface_cell": {"a": 4.13, "b": 7.99, "gamma": 90.0}}}, "values": {"surface_energy_J_per_m2": 1.13, "work_function_eV": 3.11, "tensile_surface_stress_averaged_over_directions_N_per_m": 0.8, "outer_atoms_move_out_from_slab_middle_A": {"Si": -0.19, "Th": -0.12}}, "ground_state": {"method": "r²SCAN", "program": "dft", "energy_above_hull_meV_per_atom": 0, "magnetic_order": "none"}, "notes_on_the_results": {"notes": ["The remaining notes are on the crystal's structure and ground state.", "Only estimates put some other structures of this formula higher, so one may still be lower. They rest partly on a stored DFT result in the DFT code's r²SCAN, and partly on a structure that a learned potential relaxed, and DFT didn't."]}, "run_times": {"this_property": ["The learned potential PET-OMat, first guess at the structure, which DFT may not use (8 atoms): 9 s on 4 vCPUs (AMD EPYC).", "The learned potential PET-OMat, screening and relaxations of candidate slabs, 3 runs (at most 112 atoms): from 27 s (1 face) to 79 s (13 faces) on 16 vCPUs (Intel Xeon), summing to 2.4 min.", "r²SCAN relaxation in a fixed cell (24 atoms, 45 k-points, cell with vacuum, 5 steps): 69 s on 4 vCPUs (AMD EPYC).", "r²SCAN single point, 2 runs: 19 s (8 atoms, 1,078 k-points) and 2.3 min (24 atoms, 98 k-points, cell with vacuum) on 4 vCPUs.", "r²SCAN relaxation in a fixed cell, 4 runs (cell with vacuum): from 27 s (16 atoms, 63 k-points, 5 steps) to 2.1 min (48 atoms, 18 k-points, 6 steps) on 16 vCPUs (AMD EPYC), summing to 3.7 min.", "r²SCAN single point, 7 runs: from 9 s (8 atoms, 1,260 k-points) to 1.8 min (48 atoms, 42 k-points, cell with vacuum) on 16 vCPUs (AMD EPYC), summing to 4.7 min.", "Together these used 3.1 vCPU-hours.", "These runs were for 5 cuts of its faces together."]}}